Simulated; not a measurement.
{"formula": "Rb2CoO4", "space_group": "Pnma", "property": "orbital make-up of the electronic states", "method": {"name": "r²SCAN+U (U = 2.3 eV on Co), with Löwdin's projections of the states", "program": "our DFT code", "known_error": "In our tests on eleven compounds of Cr to Ni, VASP's U, which acts on other orbitals than our DFT code's, gave the d states 1 to 9 points more of the valence edge, in one made the lowest empty state another band's, and moved the d states' centre up by up to 0.4 eV and the anion's p down by up to 0.6 in the five where those were compared, while another choice of orbitals often changes a share by 10 to 60% of itself."}, "notes": ["Our DFT code projects the states on free atoms' orbitals, made orthogonal by Löwdin's method, and our own script averages over energy, so counts and shares are approximate.", "A shell's centre is the mean energy of the middle 80% of its filled states, over all its element's atoms, and its marks are the means around their 10% and 90% points. Its count includes its share of the bonds, so a formally empty shell has one too.", "What a shell has below the lowest energy that is counted, as in the 2s bands of N, O and F, is left out, so its count can be short.", "Energies are from the valence-band top, and states are counted down to −12 eV, or −17 for Rb 4p. A shell may have gaps between its marks, so its centre is a mean and needn't be a level. Weight in a distant band can pull a mark far out, and the centre too.", "The U lowers the filled states of the shell that it acts on and raises the empty ones, so these figures depend on its size.", "The shares of the highest filled and the lowest empty state are means over any states that are degenerate with them. Those within 0.3 eV can differ, since a flatter band nearby can outweigh that state.", "The rest of the states lies in shells that aren't named, such as most elements' outer s, or in no orbital, as between the atoms. Most metals' empty p shells aren't projected on, so their neighbours' counts and shares take in part of that weight.", "These states are calculated without spin–orbit coupling, which would split Rb 4p.", "The remaining notes are on the crystal's structure and ground state.", "In our tests on oxides, the gap in r²SCAN with a U missed measured ones by 0.5 eV on average, and was about as often too wide as too narrow.", "r²SCAN+U can choose the wrong magnetic order, or give one to a crystal that really has none."], "caution": "The crystal's structure or ground state is in some doubt; see the notes after the results.", "values": {"filled_shells": {"Rb 4p": {"electrons_per_atom": 6.0, "centre_eV": -9.47, "lower_mark_eV": -9.7, "upper_mark_eV": -9.2}, "Co 3d": {"electrons_per_atom": 6.7, "centre_eV": -5.25, "lower_mark_eV": -6.4, "upper_mark_eV": -1.9}, "O 2p": {"electrons_per_atom": 4.8, "centre_eV": -2.76, "lower_mark_eV": -5.4, "upper_mark_eV": -0.9}}, "shares_within_0.3_eV_of_the_valence_band_top_percent": {"O 2p": 66, "Co 3d": 31, "the rest": 3}, "shares_within_0.3_eV_of_the_conduction_band_bottom_percent": {"O 2p": 55, "Co 3d": 42, "the rest": 3}, "shares_of_the_highest_filled_state_percent": {"O 2p": 68, "Co 3d": 31, "the rest": 2}, "shares_of_the_lowest_empty_state_percent": {"O 2p": 53, "Co 3d": 43, "the rest": 4}}, "structure": {"cell": {"a": 8.003, "b": 5.987, "c": 10.585}, "sites": [["Rb", "4c", 0.0171, 0.25, 0.1927], ["Rb", "4c", 0.3369, 0.25, 0.9078], ["Co", "4c", 0.2645, 0.25, 0.5801], ["O", "4c", 0.204, 0.25, 0.4309], ["O", "4c", 0.4693, 0.25, 0.5881], ["O", "8d", 0.1871, 0.027, 0.6499]], "relaxed_in": "r²SCAN+U (U = 2.3 eV on Co)", "starting_structure": "a guess, made by putting other elements into another crystal's structure, and relaxing or resizing it with learned potentials"}, "ground_state": {"method": "r²SCAN+U", "program": "our DFT code", "energy_above_hull_meV_per_atom": 156, "magnetic_order": "antiferromagnetic"}, "notes_on_the_results": {"notes": ["The highest energy at which Rb 4p holds most of the states is −9.12 eV, and the next band begins 2.40 eV above that.", "The remaining notes are on the crystal's structure and ground state.", "The electrons with a U may settle in several states, and this is the lowest that a search found in this cell."]}, "run_times": {"this_property": ["Our DFT code, r²SCAN+U single point with density of states (28 atoms, 60 k-points, 420-point k-mesh for the density of states, spin-polarised): 4.7 min on 16 vCPUs (Intel Xeon)."]}}